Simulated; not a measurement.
{"formula": "SrIr2Al9", "space_group": "P6/mmm", "property": "electric field gradients and quadrupole couplings", "method": {"name": "r²SCAN", "program": "dft", "known_error": "These runs use's own PAW data, which differ from the ground state's."}, "notes": ["The gradients are for atoms at rest. Vzz is the tensor's principal value of largest size. A coupling is the size of eQVzz/h, for the isotope's tabulated quadrupole moment Q (Stone, IAEA, INDC(NDS)-0833, 2021). A site's number counts its element's sites in the structure's order.", "Spin–orbit coupling is left out, which can move the gradients at and beside Ir. In our tests it moved some heavy elements' by next to nothing, and Bi's in Bi₂Se₃ by over half."], "caution": "Some of these results are doubtful; see the notes after them.", "values": {"sites": {"Sr": {"Vzz_1e21_V_per_m2": -1.85, "asymmetry": 0.0, "isotope": "87Sr", "quadrupole_coupling_size_MHz": 13.7, "highest_NQR_line_MHz": 2.28}, "Ir": {"Vzz_1e21_V_per_m2": -7.84, "asymmetry": 0.0, "Vzz_axis": "along c", "isotope": "191Ir", "quadrupole_coupling_size_MHz": 155, "highest_NQR_line_MHz": 77.3}, "Al1": {"Vzz_1e21_V_per_m2": -7.67, "asymmetry": 0.32, "isotope": "27Al", "quadrupole_coupling_size_MHz": 27.2, "highest_NQR_line_MHz": 8.0}, "Al2": {"Vzz_1e21_V_per_m2": 0.88, "asymmetry": 0.85, "isotope": "27Al", "quadrupole_coupling_size_MHz": 3.13, "highest_NQR_line_MHz": 0.849}}}, "structure": {"cell": {"a": 8.126, "c": 4.003}, "sites": [["Sr", "1a", 0, 0, 0], ["Ir", "2c", "1/3", "2/3", 0], ["Al", "3f", 0.5, 0, 0], ["Al", "6m", 0.2117, 0.4234, 0.5]], "relaxed_in": "r²SCAN", "starting_structure": "a calculated one from the Open Quantum Materials Database"}, "ground_state": {"method": "r²SCAN", "program": "dft", "energy_above_hull_meV_per_atom": 0, "magnetic_order": "none"}, "notes_on_the_results": {"notes": ["By Löwdin's projections in the DFT code, Ir's d orbitals hold 8.24 electrons, and dxy + dx²−y² − (dxz + dyz)/2 − dz² is −0.06, with z along the axis of Vzz. These counts move charge from anions to cations, so they compare only between sites with like neighbours, and to about 0.03 electron. A positive imbalance makes Vzz more positive, but uneven p orbitals, which aren't counted, often outweigh it.", "The gradient at Ir is less sure than the known error says.", "At Sr, Al1 and Al2, a coarser mesh of k-points may change the gradient by up to a quarter, or by 0.04 × 10²¹ V/m² where it is small.", "Where the asymmetry is near 1, Vzz's sign and axis say little."]}, "run_times": {"this_property": ["r²SCAN single point with electric field gradients (12 atoms, 1,024 k-points): 45 s on 4 vCPUs (Intel Xeon).", "r²SCAN single point with electric field gradients on a coarser k-mesh as a check (12 atoms, 432 k-points): 28 s on 4 vCPUs (Intel Xeon).", "r²SCAN single point (12 atoms, 432 k-points): 12 s on 4 vCPUs (AMD EPYC).", "Together these used 5.7 vCPU-minutes."]}}